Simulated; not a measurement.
{"formula": "Rh2Zn2Ga", "space_group": "P4/mbm", "property": "relaxed structure and formation energy", "method": {"name": "r²SCAN", "program": "dft", "known_error": "On alloys and other crystals with few anions or none in our tests, it missed measured formation enthalpies by 0.05 eV per atom and volumes by 1.5% on average. Its competing phases and elements may have used any of our builds. Put on one zero, their energies agreed within 0.13 meV per atom in nine of ten, but about one magnetic run in fifty ended in another state."}, "notes": ["A learned potential took the relaxation's first steps, and DFT finished it. No distortion of lower symmetry was looked for, except any that an order of spins or orbitals brings, so the crystal may be unstable against one.", "The hull is built from a list of measured and predicted phases of these elements, in the same method. Most of those were relaxed by a learned potential and then loosely by DFT, which in a few left the potential's cell as it was.", "In our tests the cohesive energies of 22 transition metals missed by 0.4 eV per atom on average, and a compound carries its elements' errors in proportion.", "The states at the Fermi level are averaged over about 0.1 eV.", "The formation energy is relative to fcc Rh, hcp Zn and α-Ga.", "Our list of phases has no other structure of this formula, so none was compared."], "structure": {"cell": {"a": 6.295, "c": 3.751}, "sites": [["Rh", "4g", 0.15, 0.65, 0], ["Zn", "4h", 0.3498, 0.8498, 0.5], ["Ga", "2a", 0, 0, 0]], "relaxed_in": "r²SCAN", "before_relaxation": {"source": "a calculated one from the Alexandria database", "space_group": "P4/mbm", "cell": {"a": 6.367, "c": 3.8}, "sites": [["Rh", "4g", 0.1493, 0.6493, 0], ["Zn", "4h", 0.3486, 0.8486, 0.5], ["Ga", "2a", 0, 0, 0]]}}, "values": {"formation_energy_eV_per_atom": -0.47, "energy_above_hull_meV_per_atom": 116, "cohesive_energy_eV_per_atom": 3.8, "band_gap_eV": 0.0, "states_at_fermi_level_per_eV_per_atom": 0.31, "unenhanced_sommerfeld_coefficient_mJ_per_K2_per_mol_of_atoms": 0.72, "density_g_per_cm3": 9.08, "volume_Å3_per_atom": 14.86, "magnetic_order": "none", "dimensions_of_bonding": 3, "is_polar": false, "nearest_neighbours_Å": {"Rh–Ga": 2.4, "Rh–Zn": 2.58}, "neighbours": {"Rh": "2 Ga at 2.40 Å, 6 Zn (2 at 2.58 and 4 at 2.66 Å) and 1 Rh at 2.67 Å", "Zn": "6 Rh (2 at 2.58 and 4 at 2.66 Å), 1 Zn at 2.67 Å and 4 Ga at 3.04 Å", "Ga": "4 Rh at 2.40 Å and 8 Zn at 3.04 Å"}, "shortest_distances_of_other_pairs_Å": {"Ga–Ga": 3.75}, "lowest_mixture_of_other_formulas": [{"formula": "Rh3ZnGa2", "space_group": "P-3m1", "share_of_atoms": 0.6, "formation_energy_eV_per_atom": -0.719, "structure_is_by_analogy": true}, {"formula": "RhZn3", "space_group": "I4/mmm", "share_of_atoms": 0.4, "formation_energy_eV_per_atom": -0.386, "structure_is_from": "Alexandria"}], "energy_above_that_mixture_meV_per_atom": 116}, "notes_on_the_results": {"notes": ["No lower state came from starting with parallel spins."]}, "run_times": {"relaxation_and_ground_state": ["The learned potential PET-MAD, first guess at the structure, which DFT may not use (10 atoms): 14 s on 4 vCPUs (Intel Xeon).", "r²SCAN single point, 5 runs (10 atoms): from 9 s (72 k-points, spin-polarised) to 15 s (216 k-points, spin-polarised, light settings) on 4 vCPUs, summing to 59 s.", "r²SCAN relaxation (10 atoms, 250 k-points, 5 steps): 13 s on 4 vCPUs (Intel Xeon).", "r²SCAN single point with band energies (10 atoms, 300 k-points, bands at 163 k-points): 9 s on 16 vCPUs (AMD EPYC).", "Together these used 8.1 vCPU-minutes."]}}